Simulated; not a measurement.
{"material": "amorphous SiO₂/largely crystalline HfO₂ with an oxide layer of 75% P and 25% Ta", "family": "dipole layers between amorphous silica and largely crystalline hafnia", "design": {"dopant": "Ta", "codopant": "P", "share": 75}, "added_cations_1e14_per_cm2": {"P": 5.44, "Ta": 1.81}, "method": "Learned potentials made this structure. NEP89 quenched the two films, and PET-MAD relaxed them, and then, with every mass set to 25 u, melted the middle of the stack at 5000 K, held it at 3200 K for 4.5 ps, cooled it to 1400 K in 9 ps and then to 100 K, and relaxed it. r²SCAN at 500 eV (PAW, Γ point, dipole correction) then relaxed it for up to 12 steps, towards 0.12 eV/Å. Atoms tagged 0 stayed where the potentials put them, and those tagged 2 moved as one body. The undoped stacks' and crystalline oxides' values were calculated beforehand in the DFT code, with the same PAW files. A threshold shift is the vacuum step of a blank, which is the same stack with a layer of HfO₂, less this stack's. In trials with P alone, no chain of bonds joined the silica to the hafnia in 3 of 16 cells. The shift of such a cell is that of two separate faces with the oxide between them, and not of a bonded gate stack.", "check_against_measurements": "This method missed its check: for six elements, differences between mean shifts were 0.32 V off, where 0.25 was allowed and predicting no change gives 0.44. That supports a large change's direction, and not its size. The other quantities are unchecked.", "limits": "There is no silicon channel, gate metal or fixed charge, and the layer was put at the interface by hand. The potentials have no explicit long-range electrostatics. PET-MAD's energies favour large dipoles more than r²SCAN's do, so it probably exaggerates differences between layers. The slab's free faces can set its gap. The melt's height is fixed by an assumed volume for each oxide, which the added thickness mostly repeats.", "note": "This is one small glass. Its step scatters from glass to glass by 0.6 to 1.2 V, depending on the layer, so only the mean of many is a prediction. A state's shares are as the DFT code divides it among the atoms, and another division would give other shares.", "zero_of_the_shifts": "The blank only adds HfO₂ to HfO₂, which should shift nothing, yet its vacuum step lies 0.26 ± 0.05 V from that of the stack with no layer, for an unknown cause. So the zero of these shifts is unsure by about that much, and those from the blank were mostly more negative than the measured ones.", "r2SCAN": {"vacuum_step_hafnia_less_silica_eV": -1.15, "slab_gap_eV": 3.935, "highest_filled_state_shares": {"Si": 0.0, "O": 0.94, "Hf": 0.01, "Ta": 0.01, "P": 0.05}, "lowest_empty_state_shares": {"Si": 0.01, "O": 0.34, "Hf": 0.03, "Ta": 0.6, "P": 0.03}, "threshold_shift_V": -0.223, "largest_force_left_eV_per_angstrom": 0.09, "dopants": {"P": {"effective_coordination_number": 3.91, "oxygen_bond_angstrom": 1.539, "share_of_its_oxygens_on_Si": 0.09, "share_of_its_oxygens_on_Hf": 0.61}, "Ta": {"effective_coordination_number": 3.93, "oxygen_bond_angstrom": 1.869, "share_of_its_oxygens_on_Si": 0.22, "share_of_its_oxygens_on_Hf": 0.11}}, "Si_O_Si_bridges": 45, "oxygens_on_one_Si": 6, "O_O_bonds": 0}, "structure_from_the_learned_potentials": {"cell_angstrom": [10.5, 10.5, 30.0], "elements": "Si Si Si O Si O Si O O O O Si Si Si Si O O Si O Si Si O O Si O Si O O Si O O Si O Si O Si Si O Si Si Si O O O O O O O O Si O O O O Si O O O O O O O O O O O O O O O O O O Hf Hf O O O O O O O O O Hf O O O O O O O O Hf O O O Hf O Hf O O Hf O Hf Hf Hf O O O Hf O O Hf Hf O O Hf O O Hf Hf O O O Hf Hf O O Hf Hf O Hf O O O O Hf Hf O O Hf O O O O O O O O O Ta P O O O P O O P O O O O P Ta O O P P O O", "tags": "1011110001110111010111011010011010000100011100000101010010010000010101112111121121112221222121112212112211222222221122221121211112112121121212211111111111111111111111111111", "positions_angstrom": [[2.6, 6.48, 11.425], [4.583, 10.281, 6.094], [5.566, 6.089, 11.074], [0.166, 10.044, 12.264], [8.415, 9.613, 14.951], [8.367, 3.659, 10.07], [7.96, 3.932, 8.479], [3.571, 0.845, 5.336], [2.392, 4.998, 7.598], [3.478, 10.382, 12.347], [5.768, 6.84, 9.649], [8.513, 6.475, 11.873], [2.43, 1.911, 5.853], [3.292, 1.24, 11.466], [4.584, 3.274, 10.287], [3.03, 0.793, 9.913], [4.439, 0.126, 7.696], [1.773, 3.607, 11.151], [9.932, 1.533, 7.352], [9.437, 2.526, 10.613], [9.844, 0.735, 13.102], [4.191, 6.455, 11.897], [4.771, 2.489, 8.874], [0.206, 8.52, 11.764], [5.54, 4.492, 10.709], [3.667, 1.329, 8.498], [2.894, 6.61, 9.822], [2.744, 3.464, 5.424], [8.448, 7.494, 6.65], [9.405, 7.74, 12.419], [1.719, 8.867, 16.65], [3.612, 7.319, 6.381], [1.805, 5.091, 11.856], [7.721, 10.218, 5.912], [0.664, 5.128, 5.732], [2.115, 6.365, 8.429], [6.062, 6.389, 8.119], [9.422, 1.981, 12.13], [2.249, 4.91, 5.973], [8.604, 1.15, 8.206], [9.87, 1.815, 5.748], [3.033, 3.757, 10.139], [10.476, 8.489, 10.158], [8.85, 6.418, 10.269], [9.361, 3.34, 5.411], [0.924, 1.578, 5.283], [7.606, 2.42, 8.021], [9.434, 7.773, 7.928], [8.337, 8.736, 5.61], [9.933, 7.212, 9.331], [4.711, 6.505, 7.259], [4.657, 2.134, 11.462], [7.852, 10.403, 7.525], [8.438, 0.124, 13.687], [9.651, 4.77, 6.154], [9.295, 4.494, 7.727], [0.604, 6.189, 8.966], [6.132, 10.405, 5.567], [3.072, 6.178, 5.324], [0.382, 3.273, 10.414], [4.128, 8.732, 5.794], [7.008, 7.414, 7.344], [8.808, 6.131, 5.82], [6.715, 4.896, 8.109], [2.352, 7.602, 7.39], [5.796, 6.314, 15.182], [8.712, 0.802, 5.169], [1.63, 7.687, 11.988], [2.51, 1.845, 7.48], [9.13, 1.161, 9.736], [6.871, 6.497, 11.984], [2.13, 2.25, 12.027], [8.605, 1.722, 24.758], [3.105, 6.996, 20.756], [8.35, 3.524, 20.63], [2.056, 1.518, 20.546], [4.88, 8.559, 16.574], [8.575, 3.473, 22.804], [1.995, 3.17, 18.74], [9.871, 3.472, 19.206], [0.92, 8.708, 24.831], [9.244, 6.536, 19.014], [6.957, 3.754, 19.108], [4.472, 1.879, 21.083], [4.729, 5.211, 23.288], [8.608, 8.715, 24.767], [8.572, 10.462, 22.811], [9.901, 9.175, 15.32], [5.849, 3.464, 22.991], [3.359, 1.715, 24.77], [8.578, 6.973, 22.802], [7.14, 8.423, 20.879], [0.605, 6.967, 23.002], [5.749, 2.117, 19.131], [7.206, 1.554, 17.794], [1.913, 5.193, 20.56], [3.361, 8.706, 24.758], [7.319, 6.964, 24.384], [4.46, 3.768, 19.258], [9.985, 5.219, 23.289], [8.248, 10.128, 18.939], [6.402, 6.08, 17.602], [7.314, 3.468, 24.384], [3.326, 6.944, 22.81], [0.239, 5.323, 19.331], [8.387, 6.936, 20.73], [9.985, 8.714, 23.301], [3.32, 10.468, 22.813], [3.32, 3.455, 22.804], [3.359, 5.202, 24.764], [9.986, 1.716, 23.296], [0.918, 1.717, 24.826], [0.916, 5.217, 24.822], [7.316, 10.466, 24.392], [0.869, 10.462, 15.864], [8.117, 5.699, 15.769], [0.597, 3.466, 23.005], [2.07, 10.462, 24.401], [6.17, 8.712, 24.816], [0.598, 10.464, 23.018], [3.078, 3.433, 20.682], [5.665, 5.352, 19.411], [6.164, 5.215, 24.813], [4.065, 6.76, 19.019], [8.606, 5.223, 24.755], [0.392, 1.614, 19.427], [7.356, 10.34, 20.735], [7.146, 1.897, 20.758], [6.21, 3.988, 16.145], [2.068, 6.958, 24.395], [3.197, 8.114, 17.603], [9.778, 1.76, 21.06], [4.728, 1.716, 23.294], [9.718, 5.202, 21.194], [6.166, 1.721, 24.817], [3.226, 9.574, 18.889], [0.489, 10.001, 19.356], [4.737, 8.71, 23.291], [3.644, 10.4, 20.611], [5.844, 10.465, 23.007], [5.61, 0.103, 19.79], [2.069, 3.462, 24.393], [5.851, 6.961, 22.993], [4.402, 8.606, 21.249], [7.296, 8.484, 14.604], [7.114, 5.417, 20.839], [4.033, 1.944, 17.66], [2.623, 3.72, 16.377], [0.84, 5.229, 17.407], [9.012, 5.265, 12.858], [2.877, 6.236, 16.352], [5.467, 8.171, 14.917], [1.855, 5.147, 16.288], [2.621, 10.456, 14.68], [3.794, 8.326, 13.836], [1.644, 1.475, 17.106], [8.249, 0.473, 17.639], [0.282, 1.113, 14.326], [5.149, 10.187, 14.286], [6.596, 5.392, 16.233], [9.99, 8.456, 21.032], [7.8, 10.17, 16.393], [9.201, 3.271, 14.906], [4.408, 5.335, 21.191], [3.716, 9.907, 13.826], [9.493, 4.929, 14.681], [9.717, 0.92, 17.456], [1.276, 7.5, 19.404], [2.669, 2.546, 17.472], [0.759, 8.774, 20.186], [1.924, 8.938, 21.175], [0.974, 5.117, 15.002]]}, "structure_after_r2SCAN": {"cell_angstrom": [10.5, 10.5, 30.0], "elements": "Si Si Si O Si O Si O O O O Si Si Si Si O O Si O Si Si O O Si O Si O O Si O O Si O Si O Si Si O Si Si Si O O O O O O O O Si O O O O Si O O O O O O O O O O O O O O O O O O Hf Hf O O O O O O O O O Hf O O O O O O O O Hf O O O Hf O Hf O O Hf O Hf Hf Hf O O O Hf O O Hf Hf O O Hf O O Hf Hf O O O Hf Hf O O Hf Hf O Hf O O O O Hf Hf O O Hf O O O O O O O O O Ta P O O O P O O P O O O O P Ta O O P P O O", "tags": "1011110001110111010111011010011010000100011100000101010010010000010101112111121121112221222121112212112211222222221122221121211112112121121212211111111111111111111111111111", "positions_angstrom": [[2.597, 6.512, 11.414], [4.583, 10.281, 6.094], [5.55, 6.108, 11.07], [0.144, 10.049, 12.25], [8.343, 9.681, 14.907], [8.344, 3.668, 10.069], [7.96, 3.932, 8.479], [3.571, 0.845, 5.336], [2.392, 4.998, 7.598], [3.358, 10.444, 12.361], [5.759, 6.851, 9.642], [8.493, 6.481, 11.84], [2.43, 1.911, 5.853], [3.233, 1.282, 11.453], [4.562, 3.291, 10.278], [3.009, 0.802, 9.902], [4.439, 0.126, 7.696], [1.75, 3.651, 11.103], [9.932, 1.533, 7.352], [9.438, 2.55, 10.589], [9.836, 0.758, 13.064], [4.186, 6.508, 11.898], [4.771, 2.489, 8.874], [0.19, 8.524, 11.754], [5.51, 4.513, 10.708], [3.667, 1.329, 8.498], [2.902, 6.622, 9.812], [2.744, 3.464, 5.424], [8.448, 7.494, 6.65], [9.395, 7.729, 12.407], [1.684, 8.91, 16.496], [3.612, 7.319, 6.381], [1.8, 5.122, 11.825], [7.721, 10.218, 5.912], [0.664, 5.128, 5.732], [2.115, 6.365, 8.429], [6.062, 6.389, 8.119], [9.446, 2.018, 12.106], [2.249, 4.91, 5.973], [8.604, 1.15, 8.206], [9.87, 1.815, 5.748], [3.017, 3.78, 10.098], [10.461, 8.5, 10.15], [8.828, 6.431, 10.24], [9.361, 3.34, 5.411], [0.924, 1.578, 5.283], [7.606, 2.42, 8.021], [9.434, 7.773, 7.928], [8.337, 8.736, 5.61], [9.933, 7.218, 9.328], [4.711, 6.505, 7.259], [4.604, 2.16, 11.458], [7.852, 10.403, 7.525], [8.414, 0.176, 13.632], [9.651, 4.77, 6.154], [9.295, 4.494, 7.727], [0.607, 6.194, 8.974], [6.132, 10.405, 5.567], [3.072, 6.178, 5.324], [0.362, 3.324, 10.356], [4.128, 8.732, 5.794], [7.008, 7.414, 7.344], [8.808, 6.131, 5.82], [6.715, 4.896, 8.109], [2.352, 7.602, 7.39], [5.718, 6.344, 15.013], [8.712, 0.802, 5.169], [1.619, 7.711, 11.968], [2.51, 1.845, 7.48], [9.13, 1.172, 9.734], [6.857, 6.523, 11.97], [2.072, 2.298, 11.985], [8.504, 1.887, 24.616], [3.01, 7.153, 20.624], [8.257, 3.684, 20.486], [1.953, 1.665, 20.38], [4.916, 8.609, 16.477], [8.473, 3.638, 22.662], [1.917, 3.377, 18.624], [9.785, 3.626, 19.074], [0.819, 8.873, 24.69], [9.169, 6.701, 18.873], [6.874, 3.899, 18.972], [4.366, 2.039, 20.94], [4.628, 5.375, 23.146], [8.507, 8.879, 24.626], [8.471, 10.626, 22.67], [9.82, 9.267, 15.33], [5.748, 3.628, 22.85], [3.258, 1.88, 24.628], [8.476, 7.137, 22.66], [7.051, 8.594, 20.776], [0.503, 7.131, 22.861], [5.661, 2.266, 19.006], [7.113, 1.688, 17.676], [1.82, 5.35, 20.433], [3.259, 8.87, 24.616], [7.217, 7.128, 24.242], [4.378, 3.922, 19.127], [9.884, 5.383, 23.147], [8.163, 10.283, 18.84], [6.296, 6.143, 17.431], [7.212, 3.633, 24.242], [3.224, 7.109, 22.668], [0.155, 5.482, 19.194], [8.299, 7.111, 20.587], [9.884, 8.878, 23.159], [3.218, 10.632, 22.671], [3.219, 3.619, 22.662], [3.257, 5.366, 24.622], [9.884, 1.881, 23.154], [0.817, 1.881, 24.684], [0.814, 5.381, 24.68], [7.215, 10.63, 24.25], [0.807, 10.542, 15.856], [8.026, 5.721, 15.637], [0.496, 3.631, 22.864], [1.968, 10.626, 24.26], [6.068, 8.876, 24.674], [0.497, 10.628, 22.876], [2.993, 3.601, 20.548], [5.576, 5.496, 19.268], [6.063, 5.379, 24.672], [3.974, 6.89, 18.888], [8.504, 5.387, 24.613], [0.289, 1.761, 19.282], [7.268, 10.508, 20.634], [7.043, 2.066, 20.64], [6.098, 4.028, 15.999], [1.967, 7.122, 24.253], [3.184, 8.219, 17.455], [9.667, 1.898, 20.914], [4.627, 1.88, 23.152], [9.624, 5.374, 21.047], [6.065, 1.886, 24.675], [3.175, 9.672, 18.74], [0.414, 10.137, 19.173], [4.635, 8.874, 23.15], [3.55, 10.544, 20.457], [5.743, 10.63, 22.866], [5.523, 0.262, 19.676], [1.968, 3.627, 24.251], [5.749, 7.125, 22.851], [4.306, 8.763, 21.104], [7.257, 8.53, 14.544], [7.025, 5.594, 20.682], [3.921, 2.084, 17.563], [2.487, 3.792, 16.235], [0.719, 5.354, 17.239], [8.988, 5.227, 12.764], [2.832, 6.293, 16.254], [5.416, 8.211, 14.797], [1.766, 5.252, 16.148], [2.683, 10.662, 14.765], [3.648, 8.447, 13.887], [1.521, 1.59, 17.114], [8.147, 0.599, 17.526], [0.284, 1.139, 14.282], [5.152, 10.235, 14.154], [6.5, 5.43, 16.077], [9.907, 8.622, 20.881], [7.672, 10.281, 16.302], [9.205, 3.298, 14.842], [4.314, 5.494, 21.05], [3.668, 10.026, 13.84], [9.444, 4.961, 14.599], [9.609, 1.046, 17.316], [1.187, 7.637, 19.274], [2.559, 2.684, 17.384], [0.675, 8.925, 20.029], [1.831, 9.108, 21.023], [0.93, 5.234, 14.842]]}, "run_times": ["melt and quench of 2 cells with the learned potential PET-MAD, 64 runs (172 atoms): 2,113 to 5,304 s each on 4 vCPUs (AMD EPYC, Intel Xeon).", "r²SCAN relaxation, 128 runs (172 atoms): 117 to 1,075 s each on 16 vCPUs (AMD EPYC, Intel Xeon).", "HSE06 single point, 4 runs (172 atoms): 440 to 732 s each on 16 vCPUs (AMD EPYC, Intel Xeon)."]}